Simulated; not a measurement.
{"formula": "Ho3PON4", "space_group": "I4/mcm", "property": "electronic permittivity and Born charges", "method": {"name": "HSE06 perturbation theory, with the ions held, on the structure from r²SCAN", "program": "our DFT code", "known_error": "In our tests of HSE06 on 19 crystals without moments, the electronic permittivity was typically 2% from the measured one, and at worst 35% too low, but no tested crystal had 4f in the core."}, "notes": ["The indices and the reflectance, at normal incidence, hold well below the gap and above the vibrations, and the polarisability is by Clausius and Mossotti's relation. A single permittivity is a mean over directions, and the single index and the reflectance follow from the mean electronic permittivity. The principal indices are listed lowest first, and the birefringence is their spread.", "Tensors have x along a and y in the plane of a and b, and a Born tensor is that of the atom at its site's listed position, with a row for each direction of the field. An element's sites are numbered in the structure's order.", "The remaining notes are on the crystal's structure and ground state.", "Ho is calculated as trivalent, with its 4f electrons held in the core, so their moment and levels are left out. Its PAW file is pslibrary's, regenerated with an added f projector that was set by agreement with VASP.", "The gap in r²SCAN is usually too narrow, but the 4f levels that are left out, above all Pr's and Tb's, can really lie inside a wide gap, and make the real one narrower still."], "caution": "Some of these results are doubtful; see the notes after them.", "values": {"electronic_permittivity": 5.9, "refractive_index": 2.43, "principal_refractive_indices": [2.422, 2.422, 2.441], "birefringence": 0.02, "reflectance_below_the_gap": 0.174, "electronic_polarisability_Å3_per_formula_unit": 15.5, "electronic_permittivity_tensor": [[5.86, 0, 0], [0, 5.86, 0], [0, 0, 5.96]], "born_charges_e": [{"site": "Ho1", "mean": 3.9, "tensor": [[4.03, 0, 0], [0, 4.03, 0], [0, 0, 3.66]]}, {"site": "Ho2", "mean": 3.9, "tensor": [[3.86, 0.55, 0], [0.55, 3.86, 0], [0, 0, 3.96]]}, {"site": "P", "mean": 3.77, "tensor": [[3.31, 0, 0], [0, 3.31, 0], [0, 0, 4.69]]}, {"site": "O", "mean": -2.79, "tensor": [[-2.93, 0.13, 0], [-0.13, -2.93, 0], [0, 0, -2.52]]}, {"site": "N", "mean": -3.17, "tensor": [[-3.03, -0.27, -0.48], [-0.27, -3.03, -0.48], [-0.48, -0.48, -3.44]]}]}, "structure": {"cell": {"a": 6.302, "c": 10.531}, "sites": [["Ho", "4a", 0, 0, 0.25], ["Ho", "8h", 0.1747, 0.6747, 0], ["P", "4b", 0, 0.5, 0.25], ["O", "4c", 0, 0, 0], ["N", "16l", 0.142, 0.642, 0.3495]], "relaxed_in": "r²SCAN", "starting_structure": "a calculated one from the Open Quantum Materials Database"}, "ground_state": {"method": "r²SCAN", "program": "our DFT code", "energy_above_hull_meV_per_atom": 0, "magnetic_order_without_4f_moments": "none"}, "notes_on_the_results": {"notes": ["The structure's stability wasn't tested in HSE06. In r²SCAN a vibration at Γ is imaginary, at 37i cm⁻¹."]}, "run_times": {"this_property": ["Our DFT code, HSE06 single point (18 atoms, 3×3×3 k-mesh): 51 s on 16 vCPUs (AMD EPYC).", "Our DFT code, HSE06 DFPT permittivity and Born charges with their ground state (18 atoms, 3×3×3 k-mesh, 6×6×6 k-mesh for the field's response in a reduced basis, 2×2×2 k-mesh for the exact exchange in that response): 13 min on 16 vCPUs (Intel Xeon).", "Together these used 3.8 vCPU-hours."]}}